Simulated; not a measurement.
{"formula": "Mn2FeGe", "space_group": "P4/mmm", "property": "plasma frequency and Fermi velocity", "method": {"name": "r²SCAN", "program": "The DFT code and BoltzTraP2 26.3.1", "known_error": "In our tests on 28 metals, its plasma frequencies missed the measured ones by 13% in the median and were mostly too high, most of all in the magnets Fe and FeSn, at 1.7 and 2.6 times the measured."}, "notes": ["BoltzTraP2 interpolated the bands from 322 irreducible k-points. The sums over the Fermi surface are at 300 K, without spin–orbit coupling, averaged over magnetic domains. The plasma frequency is Drude's, unscreened. All electrons are taken to have one mean free path λ, which isn't calculated. Correlations that make electrons heavier are left out.", "These are the figures of the magnetic order that is given, and can change much with that order.", "The remaining notes are on the crystal's structure and ground state.", "r²SCAN puts the magnetic metals Cr, Fe and Co too low in energy beside many of their compounds, so one that has been made can seem unstable, most of all where that element is among its competing phases.", "r²SCAN can give a metal moments that are too large, or that the real one lacks, and can choose the wrong order.", "r²SCAN's large moments on Mn made several metals' volumes over 5% too large in our tests."], "caution": "The crystal's structure or ground state is in some doubt; see the notes after the results.", "values": {"plasma_frequency_eV": 2.67, "rms_fermi_velocity_1e5_m_per_s": 2.45, "resistivity_times_mean_free_path_1e-16_ohm_m2": 18.8, "lowest_plasma_frequency_eV": 2.62, "highest_plasma_frequency_eV": 2.76, "resistivity_times_mean_free_path_along_best_axis_1e-16_ohm_m2": 15.9, "resistivity_times_mean_free_path_along_worst_axis_1e-16_ohm_m2": 20.6}, "structure": {"cell": {"a": 3.826, "c": 3.589}, "sites": [["Mn", "2e", 0, 0.5, 0.5], ["Fe", "1a", 0, 0, 0], ["Ge", "1c", 0.5, 0.5, 0]], "relaxed_in": "r²SCAN", "starting_structure": "a calculated one from the Alexandria database"}, "ground_state": {"method": "r²SCAN", "program": "dft", "energy_above_hull_meV_per_atom": 28, "magnetic_order": "antiferromagnetic"}, "notes_on_the_results": {"notes": ["The plasma frequency is 2.62 eV in the ab plane and 2.76 along c, with a root mean square of 2.67. On their own k-mesh, these sums have 0.60 states per eV and atom at the Fermi level.", "The resistivity times λ is 20.6 × 10⁻¹⁶ Ω m² in the ab plane and 15.9 along c, with a harmonic mean of 18.8.", "The remaining notes are on the crystal's structure and ground state.", "In its magnetic order, a distortion strains the crystal by up to 1.4% and shifts atoms by up to 0.06 Å, which is averaged out in the structure that is given."]}, "run_times": {"this_property": ["r²SCAN single point with band energies, 3 runs (8 atoms, 880 k-points, spin-polarised): from 18 s (bands at 132 k-points) to 34 s (bands at 322 k-points) on 16 vCPUs (AMD EPYC), summing to 81 s.", "BoltzTraP2, band interpolation and Boltzmann transport, 2 runs (8 atoms): 3 s (8 bands, 132 irreducible k-points) and 4 s (10 bands, 322 irreducible k-points) on 4 vCPUs (Intel Xeon).", "Together these used 22 vCPU-minutes."]}}